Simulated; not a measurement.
{"formula": "TaVO5", "space_group": "P2_1/c", "property": "vacancy", "of": {"defect": "V vacancy", "site": ["V", "4e", 0.3457, 0.2424, 0.9076], "charge": 0}, "method": {"name": "r²SCAN supercell, relaxed in a fixed cell", "program": "dft", "known_error": "In 25 pure metals the vacancy's energy was 0.3 eV from the measured one on average and up to 1.1 eV off, and five vacancies other than O's in compounds with a gap were 0.2 to 1.1 eV too low; no alloy or metallic compound was checked, and of magnetic compounds only two oxides, whose O vacancies were 0.3 and 0.9 eV too high."}, "notes": ["It is in a supercell of 112 atoms that repeats every 11.1 Å.", "In the compound the chemical potential of V is at most its element's, and wherever it is lower, the vacancy costs less by as much.", "Only the neutral defect was calculated, though in a crystal with a gap a charged one may cost less.", "An element's sites are numbered in the order in which the structure lists them.", "The values leave out spin–orbit coupling.", "The remaining notes are on the crystal's structure and ground state.", "In our tests on thirteen oxides of pentavalent V, the gap in r²SCAN was from 13% narrower than the measured one to 30% wider, and more often wider."], "values": {"formation_energy_with_its_atom_put_in_its_element_eV": 12.56, "the_same_with_no_atom_moved_eV": 17.62, "element_as": "bcc V (space group Im-3m)", "change_of_net_moment_muB": 1.0}, "structure": {"cell": {"a": 13.778, "b": 5.53, "c": 13.901, "beta": 120.34}, "sites": [["Ta", "4e", 0.0587, 0.2472, 0.3578], ["Ta", "4e", 0.4413, 0.7486, 0.7991], ["V", "4e", 0.1544, 0.7406, 0.562], ["V", "4e", 0.3457, 0.2424, 0.9076], ["O", "4e", 0.0054, 0.5197, 0.2604], ["O", "4e", 0.0768, 0.7452, 0.1268], ["O", "4e", 0.1194, 0.5251, 0.9724], ["O", "4e", 0.128, 0.0237, 0.9925], ["O", "4e", 0.2045, 0.248, 0.3654], ["O", "4e", 0.2953, 0.7425, 0.1611], ["O", "4e", 0.3749, 0.522, 0.3669], ["O", "4e", 0.378, 0.0234, 0.3509], ["O", "4e", 0.423, 0.2371, 0.5499], ["O", "4e", 0.4971, 0.0192, 0.757]], "relaxed_in": "r²SCAN", "starting_structure": "a calculated one from the Materials Project"}, "ground_state": {"method": "r²SCAN", "program": "dft", "energy_above_hull_meV_per_atom": 0, "magnetic_order": "none"}, "notes_on_the_results": {"notes": ["Of the sites that DFT relaxed, the cheapest is V2.", "Relaxing moves the nearest atoms: 4 O by between 0.36 Å inwards and 0.01 Å outwards. That counts only the distance from the site, and the whole move is up to 2.24 Å. The distances that shorten by 0.4 Å or more, to under 3.6 Å, are 2 O–O from 2.77 to 1.34 Å, 1 O–Ta from 4.38 to 3.02 Å, 1 O–Ta from 4.26 to 3.12 Å, 1 O–V from 5.35 to 3.45 Å, 1 O–O from 2.77 to 2.21 Å, 1 O–O from 4.45 to 2.76 Å and 6 more, which may include new bonds.", "The crystal's gap in r²SCAN is 2.62 eV, and the vacancy leaves 1.0 electrons in it, about 0.5 eV above the valence band, and 1.0 empty states in it, about 2.3 eV above the valence band. Further filled levels lie up to about 0.2 eV above the valence band.", "A learned potential (PET-OMat) gave DFT its first guesses. It also pushed the atoms around this vacancy to look for other minima, and the lowest that it reached in that way led DFT to the form that counts. Such a search can miss a still lower one. 20 further starting structures for DFT had a new bond or two between the vacancy's anions, or one anion moved into the empty site. Those gave no clearly lower form. Also relaxed: V1 from a pushed guess, 0.02 eV higher (its largest move is O's 2.24 Å, its shortest new contact is O–O at 1.31 Å and its highest filled level lies about 0.6 eV above the valence band); V2 from a starting structure with bonded anions, 0.03 eV higher (its largest move is O's 2.37 Å, its shortest new contact is O–O at 1.32 Å and its highest filled level lies about 0.6 eV above the valence band); V1 from a starting structure with bonded anions, 0.11 eV higher (its largest move is O's 2.43 Å, its shortest new contact is O–O at 1.32 Å and its highest filled level lies about 0.7 eV above the valence band); V2 from a starting structure with bonded anions, 0.12 eV higher; V2 from the undistorted crystal, 0.28 eV higher; V1 from the undistorted crystal, 0.29 eV higher; V2 from a starting structure with an anion in the empty site, 0.41 eV higher; V1 from a starting structure with an anion in the empty site, 0.42 eV higher; V1 from a starting structure with an anion in the empty site, 0.49 eV higher; V2 from a starting structure with bonded anions, 0.50 eV higher; V2 from a starting structure with bonded anions, 1.16 eV higher; V1 from a starting structure with bonded anions, 1.17 eV higher."]}, "run_times": {"this_property": ["The learned potential PET-OMat, relaxations of a supercell with a vacancy (111 atoms, 2 defect positions): 5.9 min on 16 vCPUs (AMD EPYC).", "r²SCAN relaxation in a fixed cell, 49 runs (6 k-points): from 97 s (112 atoms, 8 steps) to 8.7 min (111 atoms, 27 steps) on 16 vCPUs, summing to 3.2 h.", "r²SCAN single point, 57 runs: from 20 s (56 atoms, 16 k-points) to 7.5 min (111 atoms, 6 k-points, spin-polarised) on 16 vCPUs, summing to 85 min.", "Together these used 75 vCPU-hours.", "Its runs, timed or not, include those on the perfect crystal, but not any shared ones behind its element's energy."]}}